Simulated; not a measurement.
{"formula": "TbFeO3", "space_group": "Pnma", "property": "effective masses", "method": {"name": "r²SCAN+U without spin–orbit coupling or phonons, as the bare bands' conductivity masses, averaged over each edge's carriers at 300 K", "program": "Our DFT code and BoltzTraP2 26.3.1", "known_error": "We have no test on magnets or on bands as narrow as its electrons', whose masses depend strongly on the functional and the U, and whose real carriers often hop as small polarons."}, "notes": ["A carrier's mass is the harmonic mean over directions.", "The distance to the next band is the least at one k-point, among the states within 0.1 eV of the edge.", "Real 4f levels, which are left out, can lie within the gap, and then take the place of a band edge.", "The moments are held in their order, which a real crystal may have lost at 300 K. Another order, even of nearly the same energy, can halve or double a heavy mass.", "These masses can depend strongly on the U, and with the same U two codes differed by a quarter in one of our tests. Real carriers in such a crystal may hop as small polarons, which are left out.", "Coordinates of k are in the reciprocal axes of the conventional cell.", "The remaining notes are on the crystal's structure and ground state.", "Tb is calculated as trivalent, with its 4f electrons held in the core, so their moment and levels are left out. Its PAW file is pslibrary's, regenerated with an added f projector that was set by agreement with VASP.", "In our tests on oxides, the gap in r²SCAN with a U missed measured ones by 0.5 eV on average, and was about as often too wide as too narrow.", "r²SCAN+U can choose the wrong magnetic order, or give one to a crystal that really has none."], "caution": "The crystal's structure or ground state is in some doubt; see the notes after the results.", "values": {"electron_mass_mₑ": 3.7, "electron_masses_by_direction_mₑ": {"along a": 2.1, "along c": 5.4, "along b": 6.7}, "electron_density_of_states_mass_mₑ": 3.3, "effective_density_of_conduction_states_at_300_K_per_cm3": 1.5e+20, "conduction_bottom_at": "zone-boundary point k = (0, 0.5, 0.5)", "distance_to_the_next_conduction_band_of_its_spin_eV": 0.01, "hole_mass_mₑ": 2.5, "hole_masses_by_direction_mₑ": {"along a": 2.4, "along b": 2.5, "along c": 2.6}, "hole_density_of_states_mass_mₑ": 2.8, "effective_density_of_valence_states_at_300_K_per_cm3": 1.2e+20, "valence_top_at": "zone-boundary point k = (0, 0.5, 0.5)", "distance_to_the_next_valence_band_of_its_spin_eV": 0.0}, "structure": {"cell": {"a": 5.609, "b": 7.638, "c": 5.297}, "sites": [["Tb", "4c", 0.068, 0.25, 0.4812], ["Fe", "4a", 0, 0, 0], ["O", "4c", 0.462, 0.25, 0.6097], ["O", "8d", 0.1967, 0.5566, 0.6942]], "relaxed_in": "r²SCAN+U (U = 2.5 eV on Fe)", "starting_structure": "a measured one from the Crystallography Open Database"}, "ground_state": {"method": "r²SCAN+U", "program": "our DFT code", "energy_above_hull_meV_per_atom": 0, "magnetic_order_without_4f_moments": "antiferromagnetic"}, "notes_on_the_results": {"notes": ["The remaining notes are on the crystal's structure and ground state.", "Learned potentials relaxed some other structures of this formula and put them higher, and DFT didn't calculate them, so one may still be lower."]}, "run_times": {"this_property": ["Our DFT code, r²SCAN+U single point with band energies, 5 runs (20 atoms, 180 k-points, spin-polarised): from 36 s (bands at 78 k-points) to 2.6 min (bands at 320 k-points) on 16 vCPUs, summing to 7.1 min.", "BoltzTraP2, band interpolation and Boltzmann transport (20 atoms, 20 bands, 589 irreducible k-points): 15 s on 4 vCPUs (AMD EPYC).", "Together these used 1.9 vCPU-hours."]}}